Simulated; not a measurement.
{"formula": "Li4PtIrO6", "space_group": "C2", "property": "Mössbauer parameters", "of": {"nucleus": "193Ir"}, "method": {"name": "r²SCAN", "program": "dft", "known_error": "These runs use the DFT code's usual PAW data, as the ground state did."}, "notes": ["The hyperfine field rests on the calculated magnetic order, leaves out its orbital and dipolar parts, which can be as large, and isn't given as a value. It has hardly been tested at this nucleus, and may be several times off.", "Spin–orbit coupling is left out, which can move the gradients at and beside Pt and Ir. In our tests it moved some heavy elements' by next to nothing, and Bi's in Bi₂Se₃ by over half.", "The gradients are those of the magnetic state, whose order, uneven filling of the orbitals or slight distortion can give a site a gradient or an asymmetry that the structure's symmetry forbids.", "The gradient at Ir depends on how its open d shell is filled, which spin–orbit coupling, left out here, can change. In our tests on four salts of Fe with nearly degenerate d orbitals, the splittings were mostly 1.6 to 3 times too large.", "The remaining notes are on the crystal's structure and ground state.", "The magnetic orders were compared without spin–orbit coupling, which is strong on Ir, and can change which is lowest.", "r²SCAN can choose the wrong magnetic order, or give one to a crystal that really has none."], "caution": "The crystal's structure or ground state is in some doubt; see the notes after the results.", "values": {"sites": {"Ir": {"isomer_shift_mm_per_s": -0.92, "quadrupole_splitting_mm_per_s": -4.87, "Vzz_1e21_V_per_m2": -31.6, "asymmetry": 0.01, "Vzz_axis": "towards a neighbouring O", "contact_hyperfine_field_T": null}}}, "structure": {"cell": {"a": 5.255, "b": 8.854, "c": 5.09, "beta": 110.52}, "sites": [["Li", "2a", 0, 0, 0], ["Li", "2a", 0, 0.3187, 0], ["Li", "2a", 0, 0.6686, 0], ["Li", "2b", 0, 0.1674, 0.5], ["Pt", "2b", 0, 0.497, 0.5], ["Ir", "2b", 0, 0.8308, 0.5], ["O", "4c", 0.2389, 0.6646, 0.7394], ["O", "4c", 0.2503, 0.8365, 0.2653], ["O", "4c", 0.2482, 0.4864, 0.2724]], "relaxed_in": "r²SCAN", "starting_structure": "a calculated one from the Open Quantum Materials Database"}, "ground_state": {"method": "r²SCAN", "program": "dft", "energy_above_hull_meV_per_atom": 28, "magnetic_order": "antiferromagnetic"}, "notes_on_the_results": {"notes": ["The parameters are for atoms at rest. Velocities are for the γ ray of 73 keV. The splitting has the sign of eQVzz, for the ground level's tabulated quadrupole moment Q of +751 mb (Stone, IAEA, INDC(NDS)-0833, 2021).", "At Ir the calculation gives a contact hyperfine field of size 32.8 T.", "By Löwdin's projections in the DFT code, Ir's d orbitals hold 7.07 electrons, and dxy + dx²−y² − (dxz + dyz)/2 − dz² is −0.54, with z along the axis of Vzz. These counts move charge from anions to cations, so they compare only between sites with like neighbours, and to about 0.03 electron. A positive imbalance makes Vzz more positive, but uneven p orbitals, which aren't counted, often outweigh it.", "The isomer shift is against Ir metal, from the density at the nucleus by a straight line that is fitted to the measured shifts of 7 sites. So few sites make the known error itself unsure, and five of them are complex ions, which we calculated in salts of our own choice.", "The remaining notes are on the crystal's structure and ground state.", "Without a U, the gap in r²SCAN of a compound with moments on an open d shell can be several times too narrow.", "We don't give the band gap with spin–orbit coupling, which is in doubt."]}, "run_times": {"this_property": ["r²SCAN single point with electric field gradients (24 atoms, 196 k-points, spin-polarised): 78 s on 4 vCPUs (Intel Xeon).", "r²SCAN single point (24 atoms, 196 k-points, spin-polarised): 49 s on 16 vCPUs (Intel Xeon).", "Together these used 18 vCPU-minutes."]}}